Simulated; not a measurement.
{"formula": "RbCu4P2", "space_group": "R-3m", "property": "electric field gradients and quadrupole couplings", "method": {"name": "r²SCAN", "program": "dft", "known_error": "In our tests on 74 crystals, 83 quadrupole couplings of various elements lay typically 10% from the measured ones, and within 25% four times in five, though small ones can be far off."}, "notes": ["The gradients are for atoms at rest. Vzz is the tensor's principal value of largest size. A coupling is the size of eQVzz/h, for the isotope's tabulated quadrupole moment Q (Stone, IAEA, INDC(NDS)-0833, 2021). A site's number counts its element's sites in the structure's order."], "caution": "Some of these results are doubtful; see the notes after them.", "structure": {"cell": {"a": 3.964, "c": 26.593}, "sites": [["Rb", "3a", 0, 0, 0], ["Cu", "6c", 0, 0, 0.1452], ["Cu", "6c", 0, 0, 0.4404], ["P", "6c", 0, 0, 0.2349]], "relaxed_in": "r²SCAN", "starting_structure": "a calculated one from the Alexandria database"}, "values": {"sites": {"Rb": {"Vzz_1e21_V_per_m2": -7.44, "asymmetry": 0.0, "isotope": "87Rb", "quadrupole_coupling_size_MHz": 24.0, "highest_NQR_line_MHz": 12.0}, "Cu1": {"Vzz_1e21_V_per_m2": -1.55, "asymmetry": 0.0, "Vzz_axis": "along c (towards a neighbouring P)", "isotope": "63Cu", "quadrupole_coupling_size_MHz": 8.23, "highest_NQR_line_MHz": 4.12}, "Cu2": {"Vzz_1e21_V_per_m2": 3.05, "asymmetry": 0.0, "Vzz_axis": "along c", "isotope": "63Cu", "quadrupole_coupling_size_MHz": 16.2, "highest_NQR_line_MHz": 8.1}, "P": {"Vzz_1e21_V_per_m2": -2.87, "asymmetry": 0.0}}}, "ground_state": {"method": "r²SCAN", "program": "dft", "energy_above_hull_meV_per_atom": 3, "magnetic_order": "none"}, "notes_on_the_results": {"notes": ["By Löwdin's projections, Cu1's d orbitals hold 9.78 electrons, and dxy + dx²−y² − (dxz + dyz)/2 − dz² is +0.01, with z along the axis of Vzz; Cu2's d orbitals hold 9.73 electrons, and dxy + dx²−y² − (dxz + dyz)/2 − dz² is −0.13, with z along the axis of Vzz. These counts move charge from anions to cations, so they compare only between sites with like neighbours, and to about 0.03 electron. A positive imbalance makes Vzz more positive, but uneven p orbitals, which aren't counted, often outweigh it.", "At Rb and P, a coarser mesh of k-points may change the gradient by up to a quarter, or by 0.04 × 10²¹ V/m² where it is small."]}, "run_times": {"this_property": ["r²SCAN single point with electric field gradients, 2 runs (7 atoms): 5 s (2,000 k-points) and 21 s (4,096 k-points) on 16 vCPUs.", "r²SCAN single point (7 atoms, 800 k-points): 29 s on 4 vCPUs (Intel Xeon).", "Together these used 8.9 vCPU-minutes."]}}